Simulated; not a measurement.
{"subject": "GaAs with Sn on 3.12% of the As sites (6.9×10²⁰ cm⁻³)", "series": ["Dopants on 3.12% of the As sites of GaAs (6.9×10²⁰ cm⁻³)", "Sn on As in GaAs"], "host": {"name": "GaAs", "space_group": "F-43m", "conventional_vectors_ang": {"a": [5.668, 0.0, 0.0], "b": [0.0, 5.668, 0.0], "c": [0.0, 0.0, 5.668]}, "about": "Its lattice was relaxed beforehand in our DFT code, with r²SCAN.", "conduction_edge_at": "Γ", "valence_edge_at": "Γ"}, "cell": {"about": "One neutral dopant in a periodic cell with the undoped lattice, so the dopants form an ordered array, all of them substitutional, with no pairs, clusters or compensating defects. It doesn't show whether so much can be dissolved, or how much of it would be active in a real sample. In particular, one neutral dopant can't form a negative DX centre by taking another's electron.", "formula": "Ga32As31Sn", "nearest_dopants_apart_ang": 11.3, "vectors_ang": [[11.336, 0.0, 0.0], [0.0, 11.336, 0.0], [0.0, 0.0, 11.336]]}, "structure": {"method": "r²SCAN in VASP 6.6.1 (our patched build), on a k-mesh of 3×3×3, through Γ, with our own optimiser. PBEsol first relaxed 6 starts with no symmetry in a cell of 64 atoms: the dopant on its site, with its neighbours moved out or in, with a bond broken in either of two ways, and shaken. r²SCAN then relaxed the lowest few there, each with the symmetry that it nearly had, and the best once more with no symmetry and a bond stretched. A form with less symmetry is taken only if it's lower by about 0.03 eV. In r²SCAN, a dopant whose valence differs from the replaced atom's began with a moment, and unless one is given lost it, or was lower without it. A hybrid's own relaxation, which wasn't run, might trap a carrier that this leaves free.", "site": "As site, beside 4 Ga", "point_group": "-43m", "keeps_the_site's_symmetry": true, "dopant's_move_ang": 0.0, "bonds_ang": ["Ga 2.552", "Ga 2.552", "Ga 2.552", "Ga 2.552"], "the_replaced_atom's_bonds_ang": ["Ga 2.454", "Ga 2.454", "Ga 2.454", "Ga 2.454"], "atoms_near_the_dopant_ang": ["Sn 0.000 0.000 0.000", "Ga 1.473 -1.473 1.473", "Ga 1.473 1.473 -1.473", "Ga -1.473 -1.473 -1.473", "Ga -1.473 1.473 1.473", "As -0.008 2.860 2.860", "As 0.008 2.860 -2.860", "As 0.008 -2.860 2.860", "As -0.008 -2.860 -2.860", "As 2.860 -0.008 2.860", "As 2.860 0.008 -2.860", "As 2.860 2.860 -0.008", "As 2.860 -2.860 0.008", "As -2.860 0.008 2.860", "As -2.860 -0.008 -2.860", "As -2.860 2.860 0.008", "As -2.860 -2.860 -0.008"]}, "lattice_strain": {"method": "r²SCAN in VASP 6.6.1 (our patched build): the doped cell's stress, less the undoped cell's and corrected for the plane waves' cutoff and the forces left on its atoms, over the host's stiffness. This is the strain that would free the cell, to first order, averaged over the dopant's orientations. It includes the free carriers' own effect. The bands below are at the undoped lattice, and the gap's further change is the undoped host's under this strain, in r²SCAN.", "known_error": "Against measured lattices, for 17 dopants in Si, Ge, diamond, GaAs, GaSb and two oxides, the median error in the strain over the dopants' density was 0.25 Å³, or 9%, with every sign right, which passed our check. In those oxides, Nb's in SrTiO₃ was 1% too large, and Sn's in In₂O₃ 37% too small. It has no layered host.", "mean_linear_strain_percent": 0.286, "linear_strain_over_the_dopants'_density_ang3": 4.17, "gap's_further_change_eV": -0.069}, "bands": {"method": "Each method is a self-consistent run in VASP 6.6.1 (our patched build) on the structure above, with a Gaussian smearing of 0.08 eV and no spin–orbit coupling. Our own script unfolds its orbitals by projecting them on the host's Bloch states. A doped cell's band edge is where most of the weight of the host's edge state has gone, so the dopant's own states may lie in the gap beyond it. Where the dopant splits degenerate states, an edge or valley is the mean of those that fold onto one k-point of the cell. Changes are from the same cell with no dopant, and an edge's own shift is against the mean potential at the cores of the host's atoms beyond the dopant's neighbours. A share on an atom is that of the weight within all the atoms' spheres. Carriers count as free where over half of their orbital (or 35%, if that gives a whole number of them) lies on the host's few states nearest the edge, or nearly all on its nearest dozen, and the edge itself holds some. Two filled orbitals that share one such state evenly count as one. The plane waves reach 430 eV, with the PAW files As_GW, Ga_d_GW and Sn_d. The undoped host's Fermi surface for that many carriers comes from fine k-meshes of its primitive cell, in the same method, at 0 K, and gives the rigid bands' values. The unfolded band's shift and slope at 4 pairs of k-points then give the values with the dopant, and those with the same carriers in a uniform background in its place. Those points lie away from the array's Bragg planes, on HSE06's surface for the nearest of 0.5, 1, 2 or 3 carriers in the cell. An ordered array also slows an orbital just by mixing in the host's states that it folds nearby, as a random alloy wouldn't. So the slope is divided by that which the same mixture of up to 14 of the nearest would have in the rigid bands. The Fermi level and the edges keep the array's repulsion between those states, except among nearly level ones, whose mean is taken. The optical mass is ne²/ε₀ωp², with ωp unscreened, so a measured plasma edge lies lower by about √ε∞. It has no enhancement by phonons. None of these functionals has the carriers' dynamical screening, which narrows a real doped crystal's gap, and only the hybrid has part of their exchange. The absorption edge is the lowest vertical transition that the carriers don't block, whether or not it's allowed, with no excitons or band tails. The band that holds no carriers is taken to shift as its edge does. The array folds host states near the valence edge onto each other, and the dopant's self-consistent potential mixes them. The scattering potential is the root-mean-square matrix element between those that first become nearly level, about 0.27 eV from the edge and 0.55 Å⁻¹ apart, times the cell's volume. Where a second band is nearly level at the same wavevector, the mean includes the element with it too, which may be zero by symmetry. In the Born approximation the rate of scattering between them goes as its square. It isn't a mobility, and says nothing of scattering between other states. It's left out where the dopant mixes them strongly with further levels. Levels are from the doped cell's valence edge, and their ranges are over the k-points that were run. The dopant's own are the states with over a quarter of their weight on it, within the energies that were looked at.", "known_error": "The masses missed our check against measured plasma energies: for 10 pairs of host and dopant, HSE06's median error was 32%, and the meta-GGAs' 19 to 34%. In HSE06, Mo in In₂O₃ got no mass, and counts as a miss. P in Ge was within 1%, Sn in In₂O₃ about 10% too light, C in GaAs 45% too heavy, and Nb in SrTiO₃ 65% too light. Two labs' masses for Al in ZnO themselves differ by a factor of 1.8. The rise of the absorption edge, or of the Fermi level over the valence edge, missed our check: for 10 donors in oxides and GaN, HSE06's was always above the measured one, by a median of 0.24 eV, or 82%, and the meta-GGAs' by 0.23 to 0.29 eV. It had the right order in 39 of the 41 pairs of one lab's samples that differ by over 0.05 eV. The gap's narrowing by carriers missed our check: for Si in β-Ga₂O₃ and Zn in GaAs, HSE06 gave only about 12% of that inferred from measurements, and the meta-GGAs about 5%. In our tests on F in ZnO and Al in Si, a cutoff of 620 eV with finer grids moved the meta-GGAs' change of gap, Fermi level and mass by at most 1%. For Al in 54 atoms of Si, a finer k-mesh moved HSE06's by 3%, 1% and under 1%. The array's shape matters. For 147 dopants in two shapes of cell, scaled to one concentration, r²SCAN's change of gap differed by a median of 0.012 eV (28% of it), and for one in ten by over 0.04 eV, or more than its own size. Between two shapes of cell, for 120 donors and acceptors in r²SCAN, the dopant's effect on the Fermi level differed by a median of 0.006 eV (2% of its depth), and for one in ten by over 0.04 eV (9%). Its effect on the mass differed by under 4% of the mass for nine in ten. ", "HSE06, a screened hybrid": {"k_mesh": "2×2×2, shifted off Γ", "spin": "It was run without spin.", "outcome": "Each dopant gives 1 free hole to the host's valence band, or 6.9×10²⁰ cm⁻³.", "undoped_gap_eV": 1.304, "gap_change_eV": -0.181, "conduction_edge": {"shift_eV": 0.067, "weight_kept_percent": 90, "on_the_dopant_percent": 0.4}, "valence_edge": {"shift_eV": 0.248, "weight_kept_percent": 81, "on_the_dopant_percent": 12.0, "split_between": [{"shift_eV": -0.569, "weight_percent": 18}, {"shift_eV": 0.248, "weight_percent": 81}]}, "next_valleys": [{"band": "conduction", "at": "L", "from_the_edge_when_undoped_eV": 0.411, "change_eV": -0.017}], "free_holes": {"with_the_dopant": {"fermi_level_below_the_valence_edge_eV": 0.195, "fermi_level_below_the_conduction_edge_eV": 1.318, "optical_mass_in_electron_masses": 0.389, "unscreened_plasma_energy_eV": 1.56}, "undoped_in_a_uniform_background": {"gap_change_eV": -0.017, "fermi_level_below_the_valence_edge_eV": 0.232, "absorption_edge's_rise_eV": 0.397, "optical_mass_in_electron_masses": 0.395, "unscreened_plasma_energy_eV": 1.55}, "undoped_with_rigid_bands": {"fermi_level_below_the_valence_edge_eV": 0.228, "absorption_edge's_rise_eV": 0.41, "optical_mass_in_electron_masses": 0.397, "unscreened_plasma_energy_eV": 1.54, "states_at_the_fermi_level_per_eV_cm3": 4.7e+21}}, "band_at_the_fermi_surface": {"slope_over_the_undoped_band's": 1.02, "at_each_pair_of_k_points": [1.04, 1.03, 1.02, 1.01], "with_only_the_seven_nearest_put_down_to_the_array": 0.91, "with_the_array's_own_slowing": 0.8, "weight_kept_percent": 66, "on_the_dopant_percent": 15.0, "mostly_in_its_shell": "p", "on_the_replaced_atom_when_undoped_percent": 2.3}, "scattering_potential_for_holes_eV_ang3": 160.0, "dopant's_own_levels": [{"shell": "p", "lies": "in the valence band", "mean_eV": -0.89, "range_eV": [-0.89, -0.89], "filled_percent": 100, "on_the_dopant_percent": 25}], "energies_looked_at_eV": [-1.3, 4.6], "notes": ["The mass with the dopant is rough, and may change much with the cell, since the band keeps only 66% of its weight at the sampled k-points."]}, "r²SCAN, a meta-GGA": {"k_mesh": "6×6×6, shifted off Γ", "spin": "It was started with a moment, and lost it.", "outcome": "Each dopant gives 1 free hole to the host's valence band, or 6.9×10²⁰ cm⁻³.", "gap_change_eV": -0.152, "conduction_edge": {"shift_eV": 0.068, "weight_kept_percent": 90, "on_the_dopant_percent": 0.4}, "valence_edge": {"shift_eV": 0.22, "weight_kept_percent": 82, "on_the_dopant_percent": 12.0, "split_between": [{"shift_eV": -0.554, "weight_percent": 17}, {"shift_eV": 0.22, "weight_percent": 81}]}, "next_valleys": [{"band": "conduction", "at": "L", "from_the_edge_when_undoped_eV": 0.409, "change_eV": -0.01}], "free_holes": {"with_the_dopant": {"fermi_level_below_the_valence_edge_eV": 0.191, "fermi_level_below_the_conduction_edge_eV": 0.966, "absorption_edge's_rise_eV": 0.223, "optical_mass_in_electron_masses": 0.397, "unscreened_plasma_energy_eV": 1.54}, "undoped_in_a_uniform_background": {"gap_change_eV": 0.006, "fermi_level_below_the_valence_edge_eV": 0.224, "absorption_edge's_rise_eV": 0.414, "optical_mass_in_electron_masses": 0.404, "unscreened_plasma_energy_eV": 1.53}, "undoped_with_rigid_bands": {"fermi_level_below_the_valence_edge_eV": 0.225, "absorption_edge's_rise_eV": 0.409, "optical_mass_in_electron_masses": 0.402, "unscreened_plasma_energy_eV": 1.53, "states_at_the_fermi_level_per_eV_cm3": 4.7e+21}, "rigid_bands'_change_with_spin_orbit_coupling": {"fermi_level's_depth_eV": 0.097, "optical_mass_percent": 24}}, "band_at_the_fermi_surface": {"slope_over_the_undoped_band's": 1.01, "at_each_pair_of_k_points": [1.03, 1.02, 1.01, 1.0], "with_only_the_seven_nearest_put_down_to_the_array": 0.91, "with_the_array's_own_slowing": 0.8, "weight_kept_percent": 67, "on_the_dopant_percent": 14.0, "mostly_in_its_shell": "p", "on_the_replaced_atom_when_undoped_percent": 2.3}, "scattering_potential_for_holes_eV_ang3": 150.0, "notes": ["The mass with the dopant is rough, and may change much with the cell, since the band keeps only 67% of its weight at the sampled k-points."]}, "TASK, a meta-GGA made for band gaps": {"k_mesh": "6×6×6, shifted off Γ", "spin": "It was started with a moment, and lost it.", "outcome": "Each dopant gives 1 free hole to the host's valence band, or 6.9×10²⁰ cm⁻³.", "gap_change_eV": -0.198, "conduction_edge": {"shift_eV": 0.054, "weight_kept_percent": 89, "on_the_dopant_percent": 0.3}, "valence_edge": {"shift_eV": 0.252, "weight_kept_percent": 80, "on_the_dopant_percent": 13.0, "split_between": [{"shift_eV": -0.571, "weight_percent": 19}, {"shift_eV": 0.253, "weight_percent": 80}]}, "next_valleys": [{"band": "conduction", "at": "L", "from_the_edge_when_undoped_eV": 0.337, "change_eV": 0.007}], "free_holes": {"with_the_dopant": {"fermi_level_below_the_valence_edge_eV": 0.194, "fermi_level_below_the_conduction_edge_eV": 1.547, "optical_mass_in_electron_masses": 0.39, "unscreened_plasma_energy_eV": 1.56}, "undoped_in_a_uniform_background": {"gap_change_eV": 0.009, "fermi_level_below_the_valence_edge_eV": 0.235, "absorption_edge's_rise_eV": 0.418, "optical_mass_in_electron_masses": 0.396, "unscreened_plasma_energy_eV": 1.55}, "undoped_with_rigid_bands": {"fermi_level_below_the_valence_edge_eV": 0.236, "absorption_edge's_rise_eV": 0.41, "optical_mass_in_electron_masses": 0.394, "unscreened_plasma_energy_eV": 1.55, "states_at_the_fermi_level_per_eV_cm3": 4.6e+21}}, "band_at_the_fermi_surface": {"slope_over_the_undoped_band's": 1.01, "at_each_pair_of_k_points": [1.03, 1.02, 1.01, 1.0], "with_only_the_seven_nearest_put_down_to_the_array": 0.89, "with_the_array's_own_slowing": 0.78, "weight_kept_percent": 64, "on_the_dopant_percent": 16.0, "mostly_in_its_shell": "p", "on_the_replaced_atom_when_undoped_percent": 2.3}, "scattering_potential_for_holes_eV_ang3": 170.0, "notes": ["The mass with the dopant is rough, and may change much with the cell, since the band keeps only 64% of its weight at the sampled k-points."]}, "LAK, a meta-GGA made for gaps and bonding": {"k_mesh": "6×6×6, shifted off Γ", "spin": "It was started with a moment, and lost it.", "outcome": "Each dopant gives 1 free hole to the host's valence band, or 6.9×10²⁰ cm⁻³.", "gap_change_eV": -0.197, "conduction_edge": {"shift_eV": 0.053, "weight_kept_percent": 87, "on_the_dopant_percent": 0.2}, "valence_edge": {"shift_eV": 0.25, "weight_kept_percent": 78, "on_the_dopant_percent": 14.0, "split_between": [{"shift_eV": -0.518, "weight_percent": 20}, {"shift_eV": 0.25, "weight_percent": 78}]}, "next_valleys": [{"band": "conduction", "at": "L", "from_the_edge_when_undoped_eV": 0.269, "change_eV": 0.001}], "free_holes": {"with_the_dopant": {"fermi_level_below_the_valence_edge_eV": 0.182, "fermi_level_below_the_conduction_edge_eV": 1.398, "optical_mass_in_electron_masses": 0.416, "unscreened_plasma_energy_eV": 1.51}, "undoped_in_a_uniform_background": {"gap_change_eV": 0.0, "fermi_level_below_the_valence_edge_eV": 0.221, "absorption_edge's_rise_eV": 0.393, "optical_mass_in_electron_masses": 0.421, "unscreened_plasma_energy_eV": 1.5}, "undoped_with_rigid_bands": {"fermi_level_below_the_valence_edge_eV": 0.222, "absorption_edge's_rise_eV": 0.393, "optical_mass_in_electron_masses": 0.419, "unscreened_plasma_energy_eV": 1.5, "states_at_the_fermi_level_per_eV_cm3": 4.9e+21}}, "band_at_the_fermi_surface": {"slope_over_the_undoped_band's": 1.01, "at_each_pair_of_k_points": [1.03, 1.02, 1.01, 1.0], "with_only_the_seven_nearest_put_down_to_the_array": 0.88, "with_the_array's_own_slowing": 0.76, "weight_kept_percent": 62, "on_the_dopant_percent": 16.0, "mostly_in_its_shell": "p", "on_the_replaced_atom_when_undoped_percent": 2.2}, "scattering_potential_for_holes_eV_ang3": 160.0, "notes": ["The mass with the dopant is rough, and may change much with the cell, since the band keeps only 62% of its weight at the sampled k-points."]}}, "run_times": ["PBEsol relaxation of a doped cell in VASP, 6 runs (64 atoms): 275 to 431 s each on 8 vCPUs (AMD EPYC).", "r²SCAN relaxation of a doped cell in VASP, 3 runs (64 atoms): 858 to 5,254 s each on 32 vCPUs (AMD EPYC).", "r²SCAN bands of the doped cell in VASP, 2 runs (64 atoms): 1,205 to 2,233 s each on 32 vCPUs (AMD EPYC).", "r²SCAN stress of the doped cell in VASP (64 atoms): 2,396 s on 32 vCPUs (Intel Xeon).", "r²SCAN stress of the undoped cell in VASP (64 atoms): 769 s on 32 vCPUs (AMD EPYC).", "r²SCAN bands of the undoped cell in VASP (64 atoms): 922 s on 32 vCPUs (AMD EPYC).", "r²SCAN bands of the undoped cell with carriers in a uniform background in VASP (64 atoms): 942 s on 32 vCPUs (AMD EPYC).", "TASK bands of the doped cell in VASP (64 atoms): 3,659 s on 32 vCPUs (Intel Xeon).", "TASK bands of the undoped cell in VASP (64 atoms): 847 s on 32 vCPUs (AMD EPYC).", "TASK bands of the undoped cell with carriers in a uniform background in VASP (64 atoms): 1,055 s on 32 vCPUs (AMD EPYC).", "LAK bands of the doped cell in VASP (64 atoms): 1,928 s on 32 vCPUs (Intel Xeon).", "LAK bands of the undoped cell in VASP (64 atoms): 983 s on 32 vCPUs (AMD EPYC).", "LAK bands of the undoped cell with carriers in a uniform background in VASP (64 atoms): 703 s on 32 vCPUs (Intel Xeon).", "HSE06 bands of the doped cell in VASP (64 atoms): 6,069 s on 32 vCPUs (Intel Xeon).", "HSE06 bands of the undoped cell in VASP (64 atoms): 6,472 s on 32 vCPUs (AMD EPYC).", "HSE06 bands of the undoped cell with carriers in a uniform background in VASP (64 atoms): 5,517 s on 32 vCPUs (AMD EPYC)."]}